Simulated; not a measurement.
{"film": "amorphous TiO₂", "guest": "Rb", "method": "Plane-wave PAW DFT in our DFT code, at Γ, in fixed periodic cells with one added atom of the guest. Many starts were proposed by a learned potential, and r²SCAN found every structure here, with a cutoff of 330 eV, coarse grids and a held total spin. Energies are single points at those structures, with a free spin and the program's search for lower electronic states, in r²SCAN, r²SCAN+rVV10 and PBEsol at 570 eV, and in HSE06 and DD-PBE0 at 510 eV. (The cutoffs are smooth, and the program's warnings quote their upper ends, 10% higher.) Another method may prefer another site, spin or path than r²SCAN's. DD-PBE0 is PBE0 with 1/ε∞ of exact exchange, here 0.18. A full shell with a wide gap was tested for a magnetic state only in r²SCAN. There is no spin–orbit coupling, and no thermal or zero-point term. A cell's highest filled and lowest empty Kohn–Sham levels are given where they lie at the guest, shifted for its images, which can put them outside the gap.", "cells": "The film is modelled by 6 periodic cells, with no surface, which were chosen from 8 for a low energy and a wide gap. First the learned potential PET-MAD-S 1.6 quenched them from the melt at a median rate of about 50 K/ps, with springs to keep hot anions from pairing. r²SCAN, in an earlier build of our DFT code, then aged each by keeping whichever of over 100 local disturbances lowered it, and r²SCAN+rVV10 relaxed it to zero stress. This record uses 3 of them.", "check_against_measurements": "We found no measured energy of solution or charge level to check these against. Ten ions' bonds in silica, two silicate glasses and As₂Se₃ were a mean of 3.7% from those in X-ray absorption, and mostly too long, which missed our mark of 3%. The measured ions have compensating charges nearby, which these lack, and six are in a glass of another composition.", "known_errors": "Cells scatter by a median 0.14 eV, and in 10 trials another seed's first search moved the stablest energy by a mean of 0.15 eV (each about 6% of a typical one), and at worst by 0.65 eV. In cells four times as large, 9 energies at charge +1 moved by a mean of 0.02 eV (about 1%), 16 at +2 by 0.10 eV (2%), and 10 at higher charges by 0.25 eV (5%), and at worst by 0.53 eV. About a tenth of charged sites have a potential that is centred away from the guest, and can be further off. VASP's r²SCAN, at the same structures, differed from 21 energies of solution by a mean of 0.04 eV (1.5%). A search twice as hard found a site over 0.1 eV lower for 16 of 81 charges, and ended that much higher for 3. Real films have rarer and deeper sites, and other defects, than a few small cells do, and their density may differ.", "film_alone": {"atoms_in_a_cell": {"O": 72, "Ti": 36}, "density_g_per_cm3": 3.83, "r²SCAN_permittivity_at_Γ_as_a_median_of_three_cells": {"static": 33.0, "optical": 5.44}, "gap_at_Γ_eV": {"r²SCAN": 3.01, "r²SCAN+rVV10": 3.01, "PBEsol": 2.63, "HSE06": 4.2, "DD-PBE0": 4.3}}, "definitions": "An energy of solution is that of moving one atom from its own crystal (bcc Rb, relaxed in each semilocal method on a dense mesh), or from the vacuum, to the lowest site found in a cell. Any electrons go to or from the middle of that method's gap. A real contact sets another Fermi level, and each eV higher adds the charge × 1 eV, so a negative energy needn't mean that the metal dissolves. A charge is the whole cell's, and needn't be the guest's oxidation state. Its images are corrected by Kumagai and Oba's scheme. Charges from 0 to +1 were tried. A learned potential relaxed over 100 starts in a cell, in its voids and its bonds, and at each charge r²SCAN relaxed the lowest few and some others. The guest replaces no atom, so a slow reaction with the film could end lower. A charge has values only if r²SCAN leaves no loose electron, hole or spin in the film in at least half of the cells, though the film's own bonds may take up or give a pair of electrons. A level under 0 or over the gap lies in a band. Two of the film's atoms count as bonded up to 0.33 Å over their covalent radii's sum, unless both are Si, Ge, B or P and they share two or more N, O or C neighbours. A bond is listed as broken or made only if their distance also changes by over 0.5 Å, and a metal's contacts with metals, Si or Ge aren't listed.", "stablest_charge_at_mid-gap": {"r²SCAN": "+1", "r²SCAN+rVV10": "+1", "PBEsol": "+1", "HSE06": "+1", "DD-PBE0": "+1"}, "its_mean_energy_of_solution_eV": {"from_its_crystal": {"r²SCAN": -2.99, "r²SCAN+rVV10": -3.32, "PBEsol": -2.86}, "from_the_free_atom": {"r²SCAN": -3.73, "r²SCAN+rVV10": -4.14, "PBEsol": -3.69, "HSE06": -3.55, "DD-PBE0": -3.41}}, "references'_moments_μB": {"the_free_atom": 1.0}, "methods_agree_on": {"the_sign_from_its_crystal": true, "the_sign_from_the_free_atom": true}, "by_charge": {"+1": {"mean_from_its_crystal_eV": {"r²SCAN": -2.99, "r²SCAN+rVV10": -3.32, "PBEsol": -2.86}, "mean_from_the_free_atom_eV": {"r²SCAN": -3.73, "r²SCAN+rVV10": -4.14, "PBEsol": -3.69, "HSE06": -3.55, "DD-PBE0": -3.41}, "r²SCAN_lowest_sites": {"cell 1": {"from_its_crystal_eV": -3.25, "charge_correction_in_that_eV": 0.12, "film's_bonds_changed": {"broken": {"Ti–O": 5}, "made": {"Ti–O": 5}}, "neighbours_Å": "O 2.53, O 2.67, O 2.70, O 2.83, O 2.96, O 3.05, O 3.12, O 3.24, O 3.25, O 3.26", "guest's_Bader_charge_e": 0.87, "cell's_moment_μB": 0, "atoms_within_3.6_Å_of_the_guest_xyz": "O -0.81 -0.36 -2.37; O 0.49 -1.38 2.24; O 1.91 1.88 -0.26; O 0.30 1.32 2.48; O -2.10 -0.79 1.92; O -0.55 2.92 0.72; O -2.94 1.01 0.17; O 2.80 -0.15 -1.62; O 2.86 -0.29 1.51; O 1.89 -2.66 0.10; Ti 2.12 -1.97 1.78; Ti -0.32 -0.24 3.39; Ti -0.66 -2.08 -2.74; O -1.65 2.57 -1.82"}, "cell 2": {"from_its_crystal_eV": -3.38, "charge_correction_in_that_eV": 0.14, "film's_bonds_changed": "none", "neighbours_Å": "O 2.72, O 2.72, O 2.75, O 2.78, O 2.79, O 3.01, O 3.06, O 3.31, O 3.45, O 3.46", "guest's_Bader_charge_e": 0.87, "cell's_moment_μB": 0, "atoms_within_3.6_Å_of_the_guest_xyz": "O -1.26 -0.07 2.41; O -0.78 -0.39 -2.58; O 1.52 2.28 0.08; O -2.15 -1.70 -0.48; O 2.66 -0.54 -0.65; O 2.22 0.77 1.88; O -2.00 2.19 0.75; Ti 3.05 1.14 0.07; O 0.30 -2.74 -1.83; Ti -1.49 -2.07 -2.12; O -1.47 2.35 -2.06; O 1.33 -1.51 2.81; Ti -1.93 1.57 2.47"}, "cell 3": {"from_its_crystal_eV": -2.34, "charge_correction_in_that_eV": 0.07, "film's_bonds_changed": {"broken": {"Ti–O": 8}, "made": {"Ti–O": 10}}, "neighbours_Å": "O 2.62, O 2.67, O 2.70, O 2.80, O 2.93, O 3.02, O 3.12, O 3.14", "guest's_Bader_charge_e": 0.87, "cell's_moment_μB": 0, "atoms_within_3.6_Å_of_the_guest_xyz": "O -2.16 0.52 -1.39; O 2.23 -0.85 -1.20; O -0.37 -0.60 2.61; O 1.05 1.82 1.85; O -0.38 -1.55 -2.46; O -1.50 -2.50 0.80; O -0.80 2.98 0.48; O 2.01 -1.84 1.56; Ti -1.45 -0.10 -2.96; Ti 1.10 0.35 3.20; O -0.54 1.50 -3.21; O -3.46 -0.91 0.14; Ti 2.94 -2.07 -0.01"}}}}, "charges_with_no_value": {"0": "In r²SCAN an electron lies in the film, away from the guest, in most or all of the cells."}, "run_times": ["the guest's starting places, by geometry alone, 3 runs: 7 to 8 s each on 4 vCPUs (AMD EPYC 9755).", "relaxations with a learned potential, and not DFT, 12 runs (109 atoms): 6 to 24 s each on one shared H100.", "relaxations at each charge, in r²SCAN at the searches' cutoff, in our DFT code, 3 runs (109 atoms): 34 to 44 s each on one H100.", "single points in r²SCAN, then r²SCAN+rVV10, then PBEsol, with the search for lower states, in our DFT code, 6 runs (108 to 109 atoms): 77 to 185 s each on 8 vCPUs (AMD EPYC, AMD EPYC 9755).", "single points in HSE06, then DD-PBE0, with the search for lower states, in our DFT code, 3 runs (108 atoms): 14 to 15 s each on one H200.", "relaxations at each charge, in r²SCAN at the searches' cutoff, in our DFT code, 2 runs: 2 s each on 4 vCPUs (AMD EPYC 9755).", "single points in HSE06, then DD-PBE0, with the search for lower states, in our DFT code, 3 runs (109 atoms): 16 to 25 s each on one H100.", "relaxations of the film with the guest taken out, in r²SCAN at the searches' cutoff, in our DFT code, 3 runs (108 atoms): 59 to 100 s each on 4 vCPUs (AMD EPYC 9755).", "single points in r²SCAN, with the search for lower states, in our DFT code, 2 runs (108 atoms): 108 to 111 s each on 8 vCPUs (AMD EPYC 9755).", "the free atom in r²SCAN, in our DFT code (1 atoms): 24 s on 8 vCPUs (AMD EPYC).", "the free atom in r²SCAN+rVV10, in our DFT code (1 atoms): 31 s on 8 vCPUs (AMD EPYC).", "the free atom in PBEsol, in our DFT code (1 atoms): 10 s on 8 vCPUs (AMD EPYC).", "the free atom in HSE06, in our DFT code (1 atoms): 27 s on 8 vCPUs (AMD EPYC).", "the free atom in DD-PBE0, in our DFT code (1 atoms): 45 s on 8 vCPUs (AMD EPYC 9755).", "the guest's own crystal, relaxed in r²SCAN, in our DFT code (1 atoms): 12 s on 8 vCPUs (AMD EPYC).", "the guest's own crystal, relaxed in r²SCAN+rVV10, in our DFT code (1 atoms): 15 s on 8 vCPUs (AMD EPYC).", "the guest's own crystal, relaxed in PBEsol, in our DFT code (1 atoms): 9 s on 8 vCPUs (AMD EPYC)."]}